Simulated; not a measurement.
{"formula": "Co3Al2Si3", "space_group": "P-1", "property": "magnetic ground state among collinear orders", "method": {"name": "r²SCAN", "program": "dft", "known_error": "On metals of V to Ni other than oxides and halides in our tests, it told rightly whether a magnet has a net moment or is an antiferromagnet in 82 of 96, made strong magnets' net moments 14% too large on average, and gave moments to 13 of 22 that have no magnetic order. Its competing phases and elements may have used one too. Put on one zero, their energies agreed within 0.13 meV per atom in nine of ten, but about one magnetic run in fifty ended in another state."}, "notes": ["The moments are spins alone, and a site's is that within a sphere whose radius is about 0.4 of its atom's shortest bond.", "A label such as Co1 counts that element's sites, in the structure's order.", "Moments that are too large can reverse the polarisation's sign, as they do in iron.", "r²SCAN puts the magnetic metals Cr, Fe and Co too low in energy beside many of their compounds, so one that has been made can seem unstable, most of all where that element is among its competing phases.", "In our tests r²SCAN made most magnetic metals' net moments too large, a few by over half. A weak moment can be several times too large, and even a large one may not be real."], "caution": "Some of these results are doubtful; see the notes after them.", "values": {"magnetic_order": "ferromagnetic", "kind_of_order_is_decided_in_this_method": false, "net_moment_μB_per_formula_unit": 0.96, "magnetisation_T": 0.12, "site_moments_μB": {"Co1": 0.25, "Co2": 0.37, "Co3": 0.47}, "spin_polarisation_at_fermi_level_percent": -18, "list_of_orders": [{"order": "parallel spins (0.5 μB on Co)", "energy_meV_per_magnetic_atom": 0}, {"order": "spins opposed in all of the Co1–Co1 pairs at 2.77 Å, none of the Co2–Co3 pairs at 2.79 Å, none of the Co2–Co2 pairs at 2.92 Å and all of the Co3–Co3 pairs at 3.90 Å", "energy_meV_per_magnetic_atom": 1.9}, {"order": "spins opposed in none of the Co1–Co1 pairs at 2.77 Å, none of the Co2–Co3 pairs at 2.79 Å, all of the Co2–Co2 pairs at 2.92 Å and all of the Co3–Co3 pairs at 3.90 Å", "energy_meV_per_magnetic_atom": 3.5}]}, "structure": {"cell": {"a": 4.662, "b": 6.259, "c": 7.346, "alpha": 97.48, "beta": 108.44, "gamma": 103.81}, "sites": [["Co", "2i", 0.0152, 0.2998, 0.4148], ["Co", "2i", 0.1374, 0.3191, 0.0622], ["Co", "2i", 0.3838, 0.0071, 0.2219], ["Al", "2i", 0.0904, 0.65, 0.2767], ["Al", "2i", 0.3956, 0.675, 0.0083], ["Si", "2i", 0.1497, 0.9884, 0.8709], ["Si", "2i", 0.2701, 0.0468, 0.5127], ["Si", "2i", 0.4569, 0.5903, 0.6474]], "relaxed_in": "r²SCAN", "starting_structure": "a guess, made by putting other elements into another crystal's structure, and relaxing or resizing it with learned potentials"}, "ground_state": {"method": "r²SCAN", "program": "dft", "energy_above_hull_meV_per_atom": 113}, "notes_on_the_results": {"notes": ["By their coarse meshes of k-points, the list's energies can be several meV off.", "The polarisation is averaged over about 0.1 eV, and is negative since it favours the minority spin.", "The magnetic order is undecided, since the lowest states are too close to rank with confidence. One of them has opposed spins and no net moment, and the values are for another. DFT often gives a metal weak moments that the real one lacks, so this one's may not be real.", "This is the lowest state found from 33 collinear starts. The list's distances and energies, per Co, are from rougher runs with fewer k-points, on the structure to which parallel spins first relaxed. With the two compared states relaxed and with the full k-points, the best other state (spins opposed in none of the Co2–Co3 pairs at 2.79 Å, all of Co2–Co2 at 2.92 Å and none of Co3–Co3 at 3.90 Å) lies 1.3 meV per Co higher. The list leaves out further states, from +4.0 up."]}}